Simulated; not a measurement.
{"series": "Loss of Cp from MCp(chd) as a radical, in the gas", "what_changes": "the central atom, M", "about": "These values are gathered from the members' own records, and the series may have further members that aren't given here. A pair of members is compared in the methods that have both. The methods disagree on it if two put it in opposite orders, each by more than any stated margin, and it's otherwise too close to tell if one is within that margin. Signs are counted likewise. A percentage is null where the mean size is within the margin. Agreement between methods doesn't show that they're right.", "quantities": [{"quantity": "the reaction's enthalpy at 298 K, in kJ/mol", "methods_and_checks": ["Single points, in Gaussian bases, on PBE0-D3(BJ) structures, with shared vibrational and spin–orbit terms. CCSD(T) is in a triple-zeta basis, with MP2's correction to quadruple zeta. A member may never have been made. The check that follows covers only the members that are marked as within it. On 30 measured transition metals' bond enthalpies (nearly all to F, Cl or methyl, and none of them to Zr or Hf), ωB97M-V is off by a mean of 18 kJ/mol (4.8%), and passes the marks that were set beforehand."], "members": [{"member": "CoCp(chd)", "note": "ωB97M-V's reaction energy is 88 kJ/mol below CCSD(T)'s 519 (both electronic), so the main value is unsure. The methods disagree on the spin of Co(chd): the broken-symmetry doublet (a mixture of spins, with ⟨S²⟩ = 1.09 in ωB97M-V) is lower in ωB97M(2). Every value is for the quartet. CCSD(T) is unsure for CoCp(chd), whose T1 diagnostic is 0.042. CCSD(T) is unsure for Co(chd), whose T1 diagnostic is 0.069. Its own record has more doubts.", "ωB97M-V": 412.9, "PBE0-D3(BJ)": 393.5, "r²SCAN-D4": 441.9, "ωB97M(2)": 627.9, "CCSD(T)": 501.2}, {"member": "RhCp(chd)", "note": "ωB97M-V's reaction energy is 38 kJ/mol below CCSD(T)'s 491 (both electronic), so the main value is unsure. Its own record has more doubts.", "ωB97M-V": 435.7, "PBE0-D3(BJ)": 439.4, "r²SCAN-D4": 443.7, "ωB97M(2)": 490.4, "CCSD(T)": 474.1}, {"member": "IrCp(chd)", "ωB97M-V": 534.1, "PBE0-D3(BJ)": 521.9, "r²SCAN-D4": 496.8, "ωB97M(2)": 560.2, "CCSD(T)": 527.2}], "agreement": {"margin": 4.0, "all methods": {"on_each_member's_sign": {"agree": 3, "disagree": 0}, "on_each_pair's_order": {"agree": 1, "disagree": 2}}, "PBE0-D3(BJ) against ωB97M-V": {"on_each_member's_sign": {"agree": 3, "disagree": 0}, "on_each_pair's_order": {"agree": 3, "disagree": 0}, "mean_difference": -9.3, "mean_absolute_difference_as_percent_of_the_mean_size": 2.6, "mean_absolute_difference_in_changes_between_members_as_percent_of_their_mean_size": 19.1}, "r²SCAN-D4 against ωB97M-V": {"on_each_member's_sign": {"agree": 3, "disagree": 0}, "on_each_pair's_order": {"agree": 2, "disagree": 0, "too_close_to_tell": 1}, "mean_difference": -0.1, "mean_absolute_difference_as_percent_of_the_mean_size": 5.4, "mean_absolute_difference_in_changes_between_members_as_percent_of_their_mean_size": 54.7}, "ωB97M(2) against ωB97M-V": {"on_each_member's_sign": {"agree": 3, "disagree": 0}, "on_each_pair's_order": {"agree": 1, "disagree": 2}, "mean_difference": 98.6, "mean_absolute_difference_as_percent_of_the_mean_size": 21.4, "mean_absolute_difference_in_changes_between_members_as_percent_of_their_mean_size": 155.9}, "CCSD(T) against ωB97M-V": {"on_each_member's_sign": {"agree": 3, "disagree": 0}, "on_each_pair's_order": {"agree": 2, "disagree": 1}, "mean_difference": 39.9, "mean_absolute_difference_as_percent_of_the_mean_size": 9.7, "mean_absolute_difference_in_changes_between_members_as_percent_of_their_mean_size": 78.5}}}]}